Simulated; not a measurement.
{"formula": "SrHgPaBr6", "space_group": "P-31c", "property": "magnetic ground state among collinear orders", "method": {"name": "r²SCAN+rVV10", "program": "dft", "known_error": "On compounds of Ce, Yb and the actinides in our tests, it told rightly whether a magnet has a net moment or is an antiferromagnet in 29 of 41, and gave moments to 30 of 43 that have no magnetic order. Its competing phases and elements may have used any of our builds. Put on one zero, their energies agreed within 0.13 meV per atom in nine of ten, but about one magnetic run in fifty ended in another state."}, "notes": ["The moments are spins alone, and a site's is that within a sphere whose radius is about 0.4 of its atom's shortest bond.", "The values with spin–orbit coupling rest on a further run, with no atom moved and the spins started along c. All the others leave it out.", "Few compounds of Pa have been made, so a missing competing phase is likelier than usual.", "A partly filled 5f shell has several states in r²SCAN, and a calculation can end in one that is up to 0.1 eV per atom above the lowest, with another gap and another ranking of the magnetic orders.", "The moments on protactinium are the spins alone, without the orbital moment, which opposes the spin and is usually as large or larger. The real moments on protactinium, and their order, may be quite different, or they may vanish.", "This is the lowest state found from 12 collinear starts.", "r²SCAN puts the filled 5f levels of protactinium too high and the empty ones too low, so the real gap may be much wider than r²SCAN's, as it was by 1.5 to 2 eV in our tests of three dioxides.", "With spin–orbit coupling a gap in r²SCAN+rVV10 is usually too narrow, so it needn't be nearer the real one than the gap without."], "caution": "Some of these results are doubtful; see the notes after them.", "values": {"magnetic_order": "ferromagnetic", "kind_of_order_is_decided_in_this_method": false, "net_moment_μB_per_formula_unit": 1.0, "magnetisation_T": 0.032, "site_moments_μB": {"Pa": 0.97}, "with_spin_orbit": {"sizes_of_spin_moments_μB": {"Pa": 0.9}, "net_spin_moment_μB_per_formula_unit": 0.94}, "without_it_on_the_same_k_points": {"sizes_of_spin_moments_μB": {"Pa": 0.97}, "net_spin_moment_μB_per_formula_unit": 1.0}}, "structure": {"cell": {"a": 7.751, "c": 13.992}, "sites": [["Sr", "2c", "1/3", "2/3", 0.25], ["Hg", "2b", 0, 0, 0], ["Pa", "2d", "2/3", "1/3", 0.25], ["Br", "12i", 0.0231, 0.3948, 0.6313]], "relaxed_in": "r²SCAN+rVV10", "starting_structure": "a calculated one from the Alexandria database"}, "ground_state": {"method": "r²SCAN+rVV10", "program": "dft", "energy_above_hull_meV_per_atom": 103}, "notes_on_the_results": {"notes": ["The crystal's relaxation moved far from the starting structure.", "The crystal's strongest bonds, judged by their lengths, formed layers before its relaxation, and now form a three-dimensional network.", "The magnetic order is undecided, since the lowest states are too close to rank with confidence. One of them has opposed spins and no net moment, and the values are for another. The spins lie 7.8 Å or more apart and hardly couple, so they would be paramagnetic at all but the lowest temperatures."]}}